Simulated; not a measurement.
{"formula": "CaCoTeO6", "space_group": "Cc", "property": "a calculation that gave no result", "of": {"calculation": "magnetocrystalline anisotropy", "settings": {"functional": "r2SCAN", "self-consistent": false}}, "method": {"name": "magnetocrystalline anisotropy, for the crystal as relaxed in r²SCAN+U (U = 2.3 eV on Co)", "program": "dft"}, "notes": ["The remaining notes are on the crystal's structure and ground state.", "The crystal's structure is within 0.1 Å of space group P-31c.", "In our tests on oxides, the gap in r²SCAN with a U missed measured ones by 0.5 eV on average, and was about as often too wide as too narrow.", "r²SCAN+U can choose the wrong magnetic order, or give one to a crystal that really has none.", "With a U, an order of the d orbitals can distort a crystal far more than it really does."], "caution": "The crystal's structure or ground state is in some doubt; see the notes after the results.", "structure": {"cell": {"a": 4.982, "b": 8.687, "c": 10.159, "beta": 90.33}, "sites": [["Ca", "4a", 0, 0.0019, 0], ["Co", "4a", 0.0031, 0.3351, 0.75], ["Te", "4a", 0.4964, 0.1656, 0.75], ["O", "4a", 0.1223, 0.4924, 0.6456], ["O", "4a", 0.1791, 0.1863, 0.6444], ["O", "4a", 0.187, 0.1859, 0.1463], ["O", "4a", 0.3012, 0.3158, 0.8546], ["O", "4a", 0.3172, 0.3121, 0.3536], ["O", "4a", 0.3703, 0.0018, 0.3558]], "relaxed_in": "r²SCAN+U (U = 2.3 eV on Co)", "starting_structure": "a calculated one from the Alexandria database"}, "ground_state": {"method": "r²SCAN+U", "program": "dft", "energy_above_hull_meV_per_atom": 7, "magnetic_order": "ferromagnetic", "kind_of_order_is_decided_in_this_method": false}, "notes_on_the_results": {"notes": ["The anisotropy is not settled, since second variation comes out unstable, and self-consistent runs alone aren't made for an order of so low a symmetry. The finest k-mesh has 75 points, with a smearing of 0.05 eV. An unstable response may be the method's fault, or the calculated collinear order may be no minimum.", "The remaining notes are on the crystal's structure and ground state.", "The crystal's relaxation began in space group P-31c with 18 atoms in the primitive cell, and didn't keep that symmetry.", "The magnetic order is undecided, since the lowest states are too close to rank with confidence.", "The gap depends on the order: in r²SCAN+U and on the same k-points, another state, with opposed spins and no net moment, has a gap that is 0.07 eV wider."]}, "run_times": {"this_calculation": ["r²SCAN single point with force-theorem magnetic anisotropy, stopped by an error, 3 runs (18 atoms, 48 k-points, spin-polarised): 37 to 73 s each on 16 vCPUs (AMD EPYC), summing to 2.9 min.", "r²SCAN single point (18 atoms, 48 k-points, spin-polarised): 68 s on 4 vCPUs (AMD EPYC).", "r²SCAN single point (18 atoms, 75 k-points, spin-polarised): 39 s on 16 vCPUs (AMD EPYC).", "pymatgen, Ewald sums of magnetic dipoles: 1 s on 4 vCPUs (AMD EPYC).", "Together these used 62 vCPU-minutes."]}}